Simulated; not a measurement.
{"formula": "NpSi", "space_group": "Cmcm", "property": "orbital make-up of the electronic states", "method": {"name": "r²SCAN, with Löwdin's projections of the states", "program": "our DFT code", "known_error": "In our tests on 61 crystals, our DFT code and VASP agreed within 0.05 eV on a centre and 1 point on a share nine times in ten, but another choice of orbitals often changes a share by 10 to 60% of itself, and typically moves a centre by 0.1 eV, or by 0.3 for an early metal's d and 0.7 for a metal's p."}, "notes": ["Our DFT code projects the states on free atoms' orbitals, made orthogonal by Löwdin's method, and our own script averages over energy, so counts and shares are approximate.", "A shell's centre is the mean energy of the middle 80% of its filled states, over all its element's atoms, and its marks are the means around their 10% and 90% points. Its count includes its share of the bonds, so a formally empty shell has one too.", "Energies are from the Fermi level, and states are counted down to −12 eV, or −17 for Np 6d and Si 3p. A shell may have gaps between its marks, so its centre is a mean and needn't be a level. Weight in a distant band can pull a mark far out, and the centre too.", "In reality the 5f states of Np are much changed by spin–orbit coupling and by correlation, which are left out, so their figures are only a rough guide.", "Densities of states are of both spins, and are converged to about 5%, except beside narrow peaks and in dips. Those at the Fermi level are averaged over about 0.1 eV, so beside a steep edge they take in its tail.", "The rest of the states lies in shells that aren't named, such as most elements' outer s, or in no orbital, as between the atoms. Most metals' empty p shells aren't projected on, so their neighbours' counts and shares take in part of that weight.", "The d shell of Np is wide enough to take in part of the neighbours' states, so its weight in the filled states and at the Fermi level can be too high.", "The remaining notes are on the crystal's structure and ground state.", "A real form can lie above another if it is made at high pressure or temperature. DFT can also misrank two forms, as r²SCAN puts rutile above anatase, and hcp Co above bcc.", "A partly filled 5f shell has several states in r²SCAN, and a calculation can end in one that is up to 0.1 eV per atom above the lowest, with another gap and another ranking of the magnetic orders. In our tests, r²SCAN's volumes for metals with moments on uranium, plutonium or americium ran from 6% too small to 15% too large.", "The ground state's moments on neptunium are the spins alone, without the orbital moments that spin–orbit coupling brings. The real moments on neptunium, and their order, may be quite different, and in many such metals they vanish.", "DFT can miss strong correlation in the 5f bands of neptunium, so the real states at the Fermi level may be quite different.", "r²SCAN can give a metal moments that are too large, or that the real one lacks, and can choose the wrong order."], "caution": "The crystal's structure or ground state is in some doubt; see the notes after the results.", "structure": {"cell": {"a": 4.414, "b": 12.751, "c": 6.387}, "sites": [["Np", "4c", 0, 0.0524, 0.25], ["Np", "4c", 0, 0.7753, 0.25], ["Si", "8f", 0, 0.4051, 0.0584]], "relaxed_in": "r²SCAN", "starting_structure": "a measured one from the Crystallography Open Database"}, "values": {"filled_shells": {"Np 6d": {"electrons_per_atom": 2.5, "centre_eV": -2.4, "lower_mark_eV": -7.3, "upper_mark_eV": -0.4}, "Np 5f": {"electrons_per_atom": 4.1, "centre_eV": -0.94, "lower_mark_eV": -1.7, "upper_mark_eV": -0.5}, "Si 3p": {"electrons_per_atom": 2.6, "centre_eV": -2.86, "lower_mark_eV": -6.3, "upper_mark_eV": -1.0}}, "states_at_the_fermi_level_per_eV_per_atom": 0.7, "mean_states_per_eV_per_atom_in_ranges_from_the_fermi_level": {"−1.5 to 0 eV": 1.7, "−0.3 to 0 eV": 0.73, "0 to 0.3 eV": 0.65, "0 to 1.5 eV": 1.33}, "shares_at_the_fermi_level_percent": {"Np 6d": 44, "Np 5f": 35, "Si 3p": 14, "the rest": 7}, "states_at_the_fermi_level_per_eV_per_atom_of_its_element": {"Np 6d": 0.62, "Np 5f": 0.49, "Si 3p": 0.2}}, "ground_state": {"method": "r²SCAN", "program": "our DFT code", "energy_above_hull_meV_per_atom": 24, "magnetic_order": "antiferromagnetic"}, "notes_on_the_results": {"notes": ["Within 1.5 eV of the Fermi level the density of states, per eV and atom and averaged over about 0.1 eV, is highest (3.59) at −1.00 eV. It stays above half of that from −1.23 to −0.63 eV. Within 1.5 eV of the Fermi level it is lowest (0.61) at +0.10 eV.", "The remaining notes are on the crystal's structure and ground state.", "Its volume ends 7% larger than in the measured structure from which it began, which is beyond the usual error.", "The crystal lies 24 meV per atom above another structure of this formula, a measured one (COD 1531249) in space group Pnma.", "In its magnetic order, a distortion shifts atoms by up to 0.02 Å, which is averaged out in the structure that is given."]}, "run_times": {"this_property": ["Our DFT code, r²SCAN single point with density of states (16 atoms, 150 k-points, 1,100-point k-mesh for the density of states, spin-polarised): 4.2 min on 16 vCPUs (AMD EPYC)."]}}